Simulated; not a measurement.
{"material": "amorphous SiO₂/largely crystalline HfO₂ with an oxide layer of 75% Sr and 25% Ba", "family": "dipole layers between amorphous silica and largely crystalline hafnia", "design": {"dopant": "Ba", "codopant": "Sr", "share": 75}, "added_cations_1e14_per_cm2": {"Ba": 1.81, "Sr": 5.44}, "method": "Learned potentials made this structure. NEP89 quenched the two films, and PET-MAD relaxed them, and then, with every mass set to 25 u, melted the middle of the stack at 5000 K, held it at 3200 K for 4.5 ps, cooled it to 1400 K in 9 ps and then to 100 K, and relaxed it. r²SCAN at 500 eV (PAW, Γ point, dipole correction) then relaxed it for up to 12 steps, towards 0.12 eV/Å. Atoms tagged 0 stayed where the potentials put them, and those tagged 2 moved as one body. The undoped stacks' and crystalline oxides' values were calculated beforehand in the DFT code, with the same PAW files. A threshold shift is the vacuum step of a blank, which is the same stack with a layer of HfO₂, less this stack's.", "check_against_measurements": "This method missed its check: for six elements, differences between mean shifts were 0.32 V off, where 0.25 was allowed and predicting no change gives 0.44. That supports a large change's direction, and not its size. The other quantities are unchecked. No measured shift was compared for Ba. Measured with Sr alone, in other stacks: the most negative of five caps of unknown dose (Kirsch et al., Applied Physics Letters, 2008), whose shifts were 0.25 to 0.6 V in size (Sivasubramani et al., VLSI Symposium 2007).", "limits": "There is no silicon channel, gate metal or fixed charge, and the layer was put at the interface by hand. The potentials have no explicit long-range electrostatics. PET-MAD's energies favour large dipoles more than r²SCAN's do, so it probably exaggerates differences between layers. The slab's free faces can set its gap. The melt's height is fixed by an assumed volume for each oxide, which the added thickness mostly repeats.", "note": "This is one small glass. Its step scatters from glass to glass by 0.6 to 1.2 V, depending on the layer, so only the mean of many is a prediction. A state's shares are as the DFT code divides it among the atoms, and another division would give other shares.", "zero_of_the_shifts": "The blank only adds HfO₂ to HfO₂, which should shift nothing, yet its vacuum step lies 0.26 ± 0.05 V from that of the stack with no layer, for an unknown cause. So the zero of these shifts is unsure by about that much, and those from the blank were mostly more negative than the measured ones.", "threshold_shift_of_all_cells_V": {"mean": -1.08, "standard_error": 0.088, "cells": 127, "mean_from_the_stack_with_no_layer": -0.823}, "r2SCAN": {"vacuum_step_hafnia_less_silica_eV": 1.413, "slab_gap_eV": 1.509, "highest_filled_state_shares": {"Si": 0.0, "O": 0.94, "Hf": 0.03, "Sr": 0.02, "Ba": 0.0}, "lowest_empty_state_shares": {"Si": 0.36, "O": 0.63, "Hf": 0.0, "Sr": 0.01, "Ba": 0.01}, "threshold_shift_V": -2.806, "largest_force_left_eV_per_angstrom": 0.088, "dopants": {"Ba": {"effective_coordination_number": 5.39, "oxygen_bond_angstrom": 2.63, "share_of_its_oxygens_on_Si": 0.82, "share_of_its_oxygens_on_Hf": 0.18}, "Sr": {"effective_coordination_number": 4.97, "oxygen_bond_angstrom": 2.493, "share_of_its_oxygens_on_Si": 0.38, "share_of_its_oxygens_on_Hf": 0.67}}, "Si_O_Si_bridges": 43, "oxygens_on_one_Si": 9, "O_O_bonds": 0}, "structure_from_the_learned_potentials": {"cell_angstrom": [10.5, 10.5, 29.0], "elements": "Si O O O O O O O O O Si Si O Si O O O O O Si O O Si Si Si O O Si O O O O O Si Si Si Si O O O Si O Si O O Si O Si O O O O O O O Si Si O O Si O Si Si O O Si O O O O O Si Hf Hf O Hf Hf O O O Hf O Hf O O O O O O O O O O O Hf Hf O O O O O O O O O O O Hf O O O Hf O Hf Hf O Hf O O Hf O Hf Hf O O Hf O O Hf O O Hf Hf O Hf O O O Hf O Hf O O Hf O O Sr O Sr Ba O O Sr Ba Sr O Sr O Sr O", "tags": "0100100000001111101000011001101000111101010101101010101100100110000111101112121222122222222111221122211212211212121112121222111221112121111212211111111111111111", "positions_angstrom": [[1.001, 0.464, 6.121], [0.368, 7.956, 12.031], [0.733, 9.462, 5.495], [10.414, 1.648, 5.78], [1.994, 8.086, 14.24], [9.079, 9.995, 8.459], [3.467, 5.588, 7.334], [7.79, 6.24, 5.133], [2.524, 7.428, 5.508], [0.857, 7.606, 7.446], [3.625, 1.691, 6.585], [9.263, 5.832, 5.716], [7.303, 1.354, 12.437], [4.385, 9.41, 11.6], [6.851, 9.926, 14.274], [7.275, 6.529, 11.527], [7.956, 4.826, 9.561], [1.061, 4.887, 7.683], [1.152, 3.613, 11.574], [0.24, 6.236, 8.076], [2.949, 3.075, 7.072], [9.174, 3.035, 7.813], [0.988, 7.881, 5.844], [8.155, 5.256, 11.127], [2.386, 4.581, 11.096], [4.939, 6.402, 5.185], [7.831, 2.153, 5.755], [0.498, 3.463, 13.144], [10.48, 6.745, 9.574], [4.55, 7.909, 7.265], [0.332, 0.353, 10.365], [6.599, 3.22, 7.813], [0.977, 0.293, 7.727], [2.572, 4.368, 7.946], [8.273, 2.46, 11.758], [10.471, 0.068, 8.921], [0.313, 6.622, 11.149], [7.449, 8.939, 10.299], [10.41, 6.859, 5.124], [5.396, 8.195, 11.911], [3.802, 6.824, 6.3], [7.599, 3.976, 11.996], [9.294, 2.764, 6.189], [9.654, 5.574, 11.593], [5.089, 1.95, 5.917], [6.48, 7.726, 10.818], [2.764, 4.18, 9.551], [7.906, 3.385, 8.79], [8.194, 2.352, 10.108], [3.947, 0.714, 7.818], [4.847, 1.929, 10.042], [9.305, 6.053, 7.34], [1.411, 2.413, 13.951], [6.349, 5.993, 7.295], [9.639, 2.543, 12.625], [6.126, 0.615, 13.54], [7.565, 9.588, 8.789], [6.233, 4.165, 5.358], [1.833, 6.094, 11.202], [6.339, 5.727, 5.688], [6.504, 0.295, 8.563], [4.96, 0.655, 9.121], [1.479, 8.831, 12.898], [2.498, 0.951, 5.673], [7.126, 8.416, 7.77], [6.422, 2.822, 6.226], [9.533, 4.225, 5.464], [3.54, 4.477, 12.171], [5.667, 7.116, 9.566], [5.503, 1.934, 14.215], [4.456, 9.847, 10.033], [5.906, 7.376, 8.0], [1.983, 3.025, 19.681], [8.748, 3.08, 19.739], [2.394, 6.896, 16.72], [8.827, 7.03, 23.448], [5.308, 8.055, 19.664], [1.823, 8.285, 21.863], [3.646, 9.43, 20.202], [1.826, 0.31, 22.058], [3.576, 9.697, 22.347], [5.326, 8.285, 21.865], [7.058, 5.573, 18.293], [0.079, 5.881, 23.871], [3.576, 3.074, 23.818], [8.826, 5.558, 22.062], [0.076, 8.32, 23.82], [5.324, 3.034, 21.862], [7.072, 3.073, 23.818], [7.075, 8.323, 23.823], [3.577, 0.634, 23.872], [3.331, 10.349, 16.399], [5.333, 4.269, 18.243], [0.108, 9.535, 20.185], [3.576, 4.446, 22.347], [0.076, 9.695, 22.35], [5.346, 6.897, 17.907], [5.128, 1.584, 18.014], [0.077, 3.072, 23.816], [7.075, 0.633, 23.876], [1.826, 3.035, 21.862], [8.735, 9.585, 18.214], [0.131, 3.94, 20.161], [3.577, 5.883, 23.874], [3.429, 6.862, 19.521], [8.825, 8.285, 21.865], [5.328, 0.309, 22.058], [0.132, 10.478, 18.375], [8.544, 4.154, 18.09], [5.325, 5.56, 22.059], [3.868, 4.534, 15.938], [7.076, 9.696, 22.352], [3.593, 1.677, 19.997], [1.828, 7.03, 23.445], [5.277, 2.906, 19.735], [1.798, 1.37, 18.281], [7.052, 0.369, 18.358], [8.825, 0.309, 22.063], [5.444, 9.51, 18.187], [5.327, 1.78, 23.446], [7.022, 4.264, 20.238], [8.826, 1.781, 23.447], [5.325, 7.03, 23.448], [7.074, 5.884, 23.872], [3.577, 4.18, 20.25], [3.648, 0.218, 18.538], [7.067, 1.788, 19.758], [0.077, 0.633, 23.872], [1.827, 1.782, 23.445], [1.948, 9.2, 18.286], [0.122, 7.007, 19.563], [1.822, 7.946, 19.858], [7.074, 4.446, 22.347], [7.62, 1.145, 16.674], [0.077, 4.446, 22.346], [0.397, 4.823, 13.933], [9.66, 1.581, 18.857], [8.503, 7.016, 17.914], [8.722, 8.093, 19.644], [1.829, 5.56, 22.055], [2.067, 8.875, 16.21], [3.572, 8.324, 23.817], [8.825, 3.035, 21.863], [3.71, 5.514, 17.691], [0.866, 10.235, 13.237], [6.948, 5.57, 16.281], [6.3, 3.218, 16.185], [0.344, 9.843, 16.378], [2.61, 5.729, 14.315], [9.304, 0.527, 14.718], [4.86, 0.174, 12.513], [2.847, 9.032, 11.935], [5.3, 3.07, 12.013], [2.232, 1.24, 11.733], [6.779, 7.952, 16.179], [2.11, 4.192, 18.029], [10.476, 5.527, 17.672], [7.004, 6.94, 19.933], [2.759, 2.33, 16.034], [7.071, 9.453, 20.206]]}, "structure_after_r2SCAN": {"cell_angstrom": [10.5, 10.5, 29.0], "elements": "Si O O O O O O O O O Si Si O Si O O O O O Si O O Si Si Si O O Si O O O O O Si Si Si Si O O O Si O Si O O Si O Si O O O O O O O Si Si O O Si O Si Si O O Si O O O O O Si Hf Hf O Hf Hf O O O Hf O Hf O O O O O O O O O O O Hf Hf O O O O O O O O O O O Hf O O O Hf O Hf Hf O Hf O O Hf O Hf Hf O O Hf O O Hf O O Hf Hf O Hf O O O Hf O Hf O O Hf O O Sr O Sr Ba O O Sr Ba Sr O Sr O Sr O", "tags": "0100100000001111101000011001101000111101010101101010101100100110000111101112121222122222222111221122211212211212121112121222111221112121111212211111111111111111", "positions_angstrom": [[1.001, 0.464, 6.121], [0.336, 7.912, 11.962], [0.733, 9.462, 5.495], [10.414, 1.648, 5.78], [2.123, 7.949, 14.009], [9.079, 9.995, 8.459], [3.467, 5.588, 7.334], [7.79, 6.24, 5.133], [2.524, 7.428, 5.508], [0.857, 7.606, 7.446], [3.625, 1.691, 6.585], [9.263, 5.832, 5.716], [7.303, 1.288, 12.343], [4.377, 9.303, 11.482], [6.914, 9.735, 14.027], [7.334, 6.51, 11.529], [7.956, 4.821, 9.55], [1.061, 4.887, 7.683], [1.148, 3.549, 11.499], [0.24, 6.236, 8.076], [2.949, 3.075, 7.072], [9.174, 3.035, 7.813], [0.988, 7.881, 5.844], [8.167, 5.208, 11.13], [2.38, 4.523, 11.062], [4.939, 6.402, 5.185], [7.831, 2.153, 5.755], [0.518, 3.387, 13.087], [10.455, 6.722, 9.562], [4.55, 7.909, 7.265], [0.267, 0.54, 10.343], [6.599, 3.22, 7.813], [0.977, 0.293, 7.727], [2.572, 4.368, 7.946], [8.284, 2.402, 11.719], [10.447, 0.132, 8.922], [0.311, 6.556, 11.129], [7.447, 8.914, 10.288], [10.41, 6.859, 5.124], [5.358, 8.08, 11.852], [3.802, 6.824, 6.3], [7.608, 3.92, 11.969], [9.294, 2.764, 6.189], [9.677, 5.488, 11.562], [5.089, 1.95, 5.917], [6.508, 7.676, 10.811], [2.784, 4.141, 9.521], [7.906, 3.385, 8.79], [8.184, 2.333, 10.065], [3.947, 0.714, 7.818], [4.813, 1.864, 10.07], [9.305, 6.053, 7.34], [1.476, 2.343, 13.843], [6.349, 5.993, 7.295], [9.646, 2.489, 12.58], [6.148, 0.461, 13.421], [7.565, 9.588, 8.789], [6.233, 4.165, 5.358], [1.831, 6.037, 11.147], [6.339, 5.727, 5.688], [6.504, 0.295, 8.563], [4.96, 0.619, 9.118], [1.534, 8.744, 12.75], [2.498, 0.951, 5.673], [7.126, 8.416, 7.77], [6.422, 2.822, 6.226], [9.533, 4.225, 5.464], [3.547, 4.406, 12.109], [5.716, 7.048, 9.55], [5.489, 1.747, 14.119], [4.515, 9.741, 9.92], [5.906, 7.376, 8.0], [2.196, 2.836, 19.39], [8.96, 2.892, 19.432], [2.626, 6.726, 16.472], [9.048, 6.843, 23.135], [5.541, 7.879, 19.375], [2.044, 8.097, 21.551], [3.869, 9.23, 19.897], [2.047, 0.123, 21.745], [3.797, 9.509, 22.034], [5.547, 8.097, 21.553], [7.279, 5.387, 18.017], [0.3, 5.693, 23.558], [3.797, 2.886, 23.506], [9.047, 5.371, 21.749], [0.297, 8.133, 23.507], [5.545, 2.847, 21.549], [7.293, 2.885, 23.505], [7.296, 8.136, 23.51], [3.798, 0.446, 23.559], [3.54, 10.176, 16.101], [5.559, 4.09, 17.952], [0.312, 9.342, 19.876], [3.797, 4.258, 22.034], [0.297, 9.508, 22.037], [5.574, 6.706, 17.633], [5.322, 1.411, 17.728], [0.298, 2.885, 23.504], [7.296, 0.446, 23.564], [2.047, 2.848, 21.549], [8.941, 9.396, 17.89], [0.345, 3.751, 19.824], [3.798, 5.696, 23.562], [3.64, 6.672, 19.226], [9.046, 8.098, 21.553], [5.549, 0.122, 21.745], [0.332, 10.299, 18.092], [8.738, 3.943, 17.762], [5.546, 5.372, 21.746], [4.098, 4.377, 15.675], [7.297, 9.508, 22.039], [3.814, 1.483, 19.728], [2.049, 6.843, 23.133], [5.494, 2.716, 19.442], [2.003, 1.183, 18.021], [7.253, 0.17, 18.077], [9.046, 0.121, 21.75], [5.65, 9.328, 17.888], [5.548, 1.593, 23.133], [7.248, 4.082, 19.915], [9.047, 1.594, 23.134], [5.546, 6.843, 23.135], [7.295, 5.696, 23.559], [3.791, 4.006, 19.902], [3.859, 0.038, 18.275], [7.28, 1.603, 19.45], [0.298, 0.446, 23.56], [2.048, 1.595, 23.132], [2.168, 9.038, 18.012], [0.342, 6.828, 19.241], [2.038, 7.754, 19.565], [7.296, 4.259, 22.034], [7.788, 0.963, 16.376], [0.298, 4.259, 22.034], [0.426, 4.75, 13.864], [9.843, 1.393, 18.522], [8.723, 6.823, 17.615], [8.946, 7.908, 19.341], [2.05, 5.373, 21.743], [2.277, 8.716, 15.986], [3.793, 8.136, 23.504], [9.046, 2.847, 21.551], [3.933, 5.317, 17.483], [0.978, 10.166, 13.091], [7.158, 5.381, 15.98], [6.528, 3.051, 15.961], [0.556, 9.682, 16.104], [2.709, 5.591, 14.238], [9.392, 0.333, 14.575], [4.862, 0.049, 12.398], [2.821, 8.948, 11.692], [5.324, 3.024, 12.062], [2.312, 1.201, 11.69], [7.005, 7.726, 15.905], [2.32, 3.979, 17.708], [10.681, 5.303, 17.384], [7.237, 6.757, 19.648], [3.01, 2.165, 15.837], [7.284, 9.273, 19.88]]}, "run_times": ["melt and quench of 2 cells with the learned potential PET-MAD, 64 runs (160 atoms): 2,636 to 7,212 s each on 4 vCPUs (AMD EPYC, Intel Xeon).", "r²SCAN relaxation, 127 runs (160 atoms): 93 to 1,221 s each on 16 vCPUs (AMD EPYC, Intel Xeon).", "HSE06 single point, 4 runs (160 atoms): 686 to 1,504 s each on 16 vCPUs (AMD EPYC, Intel Xeon)."]}